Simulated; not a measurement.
{"formula": "ZrPS", "space_group": "Immm", "property": "Bader charges", "method": {"name": "r²SCAN, with Bader's analysis of the density", "program": "our DFT code", "known_error": "In our tests on over 100 crystals, our DFT code's and VASP's mean charges of an element differed by 0.01 e in the median, and by about 0.3 e at most, in perchlorates, where our DFT code's match a calculation with all the electrons."}, "notes": ["A Bader charge is not an oxidation state: in a salt it's usually smaller, and in an alloy it also counts how the atoms share the space.", "Our own script averages the atoms' charges, and gives any maximum of the density on a bond between two like atoms of a non-metal or metalloid to those atoms.", "Electrons between the atoms, as in an electride, count as an atom's unless the density has a maximum there."], "values": {"mean_charges_e": {"Zr": 1.98, "P": -0.88, "S": -1.1}, "mean_basin_volumes_Å3": {"Zr": 12.5, "P": 20.8, "S": 21.1}}, "structure": {"cell": {"a": 3.578, "b": 4.912, "c": 12.394}, "sites": [["Zr", "4i", 0, 0, 0.3661], ["P", "4g", 0, 0.2273, 0], ["S", "4j", 0.5, 0, 0.2131]], "relaxed_in": "r²SCAN", "starting_structure": "a calculated one from the Alexandria database"}, "ground_state": {"method": "r²SCAN", "program": "our DFT code", "energy_above_hull_meV_per_atom": 0, "magnetic_order": "none"}, "run_times": {"this_property": ["Our DFT code, r²SCAN single point with Bader charges (6 atoms, 800 k-points): 13 s on 4 vCPUs (AMD EPYC)."]}}